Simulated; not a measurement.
{"formula": "C10H8HgI2N2S2", "space_group": "C2/c", "property": "orbital make-up of the electronic states", "method": {"name": "r²SCAN+rVV10, with Löwdin's projections of the states", "program": "our DFT code", "known_error": "In our tests on 61 crystals, our DFT code and VASP agreed within 0.05 eV on a centre and 1 point on a share nine times in ten, but another choice of orbitals often changes a share by 10 to 60% of itself, and typically moves a centre by 0.1 eV, or by 0.3 for an early metal's d and 0.7 for a metal's p."}, "notes": ["Our DFT code projects the states on free atoms' orbitals, made orthogonal by Löwdin's method, and our own script averages over energy, so counts and shares are approximate.", "A shell's centre is the mean energy of the middle 80% of its filled states, over all its element's atoms, and its marks are the means around their 10% and 90% points. Its count includes its share of the bonds, so a formally empty shell has one too.", "Energies are from the valence-band top, and states are counted down to −12 eV, or −17 for Hg 5d. A shell may have gaps between its marks, so its centre is a mean and needn't be a level. Weight in a distant band can pull a mark far out, and the centre too.", "The shares of the highest filled and the lowest empty state are means over any states that are degenerate with them. Those within 0.3 eV can differ, since a flatter band nearby can outweigh that state.", "The rest of the states lies in shells that aren't named, such as most elements' outer s, or in no orbital, as between the atoms. Most metals' empty p shells aren't projected on, so their neighbours' counts and shares take in part of that weight.", "These states are calculated without spin–orbit coupling, which would split Hg 5d and I 5p.", "The remaining notes are on the crystal's structure and ground state.", "The gap in r²SCAN+rVV10 is typically 20 to 30% too narrow, by our tests.", "With spin–orbit coupling a gap in r²SCAN+rVV10 is usually too narrow, so it needn't be nearer the real one than the gap without."], "caution": "Some of these results are doubtful; see the notes after them.", "structure": {"cell": {"a": 14.015, "b": 10.033, "c": 10.945, "beta": 94.83}, "sites": [["N", "8f", 0.0247, 0.1817, 0.4146], ["H", "8f", 0.0978, 0.3113, 0.8633], ["H", "8f", 0.1082, 0.1406, 0.0266], ["H", "8f", 0.1595, 0.2357, 0.3691], ["H", "8f", 0.1814, 0.4144, 0.5256], ["Hg", "4e", 0, 0.0165, 0.25], ["C", "8f", 0.0392, 0.2991, 0.9207], ["C", "8f", 0.0427, 0.3776, 0.5942], ["C", "8f", 0.045, 0.2032, 0.0119], ["C", "8f", 0.1038, 0.2566, 0.4298], ["C", "8f", 0.116, 0.356, 0.5174], ["S", "8f", 0.0608, 0.5044, 0.706], ["I", "8f", 0.1844, 0.048, 0.733]], "relaxed_in": "r²SCAN+rVV10", "starting_structure": "a measured one from the Crystallography Open Database"}, "values": {"filled_shells": {"N 2p": {"electrons_per_atom": 3.7, "centre_eV": -4.24, "lower_mark_eV": -9.7, "upper_mark_eV": -0.8}, "H 1s": {"electrons_per_atom": 0.7, "centre_eV": -5.99, "lower_mark_eV": -10.2, "upper_mark_eV": -3.4}, "Hg 5d": {"electrons_per_atom": 9.9, "centre_eV": -5.45, "lower_mark_eV": -5.9, "upper_mark_eV": -4.0}, "C 2p": {"electrons_per_atom": 2.8, "centre_eV": -5.03, "lower_mark_eV": -9.5, "upper_mark_eV": -1.3}, "S 3p": {"electrons_per_atom": 3.8, "centre_eV": -3.04, "lower_mark_eV": -6.9, "upper_mark_eV": -0.4}, "I 5p": {"electrons_per_atom": 5.5, "centre_eV": -0.67, "lower_mark_eV": -2.5, "upper_mark_eV": -0.2}}, "shares_within_0.3_eV_of_the_valence_band_top_percent": {"I 5p": 69, "S 3p": 13, "C 2p": 9, "N 2p": 4, "Hg 5d": 2, "the rest": 3}, "shares_within_0.3_eV_of_the_conduction_band_bottom_percent": {"C 2p": 39, "N 2p": 15, "I 5p": 12, "S 3p": 9, "H 1s": 1, "the rest": 25}, "shares_of_the_highest_filled_state_percent": {"I 5p": 59, "S 3p": 25, "C 2p": 9, "N 2p": 2, "Hg 5d": 2, "the rest": 3}, "shares_of_the_lowest_empty_state_percent": {"C 2p": 33, "I 5p": 15, "N 2p": 11, "S 3p": 9, "H 1s": 1, "Hg 5d": 1, "the rest": 31}}, "ground_state": {"method": "r²SCAN+rVV10", "program": "our DFT code", "energy_above_hull_meV_per_atom": 251, "magnetic_order": "none"}, "notes_on_the_results": {"notes": ["What a shell has below the lowest energy that is counted, as in the 2s bands of N, O and F, is left out, so its count can be short. That limit may run through a band here, so the marks and centres of H 1s may depend on it."]}, "run_times": {"this_property": ["Our DFT code, r²SCAN+rVV10 single point with density of states (50 atoms, 3×3×3 k-mesh, 245-point k-mesh for the density of states): 1.7 min on 16 vCPUs (AMD EPYC)."]}}